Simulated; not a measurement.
{"material": "amorphous Si₈₈Mg₁₂ oxynitride with 77% N", "family": "silicate glasses and oxynitrides", "design": {"base": "Si", "second": "Mg", "second_percent": 12, "third": null, "third_percent": 0, "fourth": null, "fourth_percent": 0, "nitrogen": 77}, "nominal_atomic_percent": {"Mg": 5.09, "N": 44.34, "O": 13.24, "Si": 37.33}, "method": "One cell of this glass, which learned potentials quenched from the melt and DFT then relaxed. One cell's values scatter about the glass's. Springs kept the hot anions from pairing. So fast a quench leaves more disorder than a real glass has, and the composition may really crystallise or unmix. VASP then calculated the cells in r²SCAN+rVV10 at one k-point, without spin. A cell counts as relaxed if no force is over 0.15 eV/Å. A learned potential proposes how the ions follow a strain or a field, and directions in which it slides are pinned. That can leave one cell's modulus a fifth too high. The moduli are Voigt's averages, an upper bound. Neighbours are counted within 1.32 times the cation's usual distance to its three nearest anions, and their means are over the cations. The mean bond length averages each kind of bond's median. The formation energy is from the elements' crystals and molecules, whose runs had their own cutoff and k-meshes, with no correction. The electrons' responses are plain r²SCAN's. The spectrum is of independent electrons on a finer mesh, with the empty bands raised by HSE06's shift. Tauc's line is fitted where α is 30,000 to 200,000 per cm, and no gap is given where it ends well below the cells' lowest transitions. The index is at 633 nm, from ε∞ in a finite field, with that spectrum's dispersion.", "check_against_measurements": {"summary": "Against measurements on dense films and bulk glasses of oxides and oxynitrides, this method's mean error, and its root-mean-square error in a change, were: density 1% low and 5% (45 cases); Young's modulus 18% low and 21% (29 cases); index 1% high and 3% (34 cases); dielectric constant κ 3% low and 37% (76 cases); Tauc gap 13% low and 23% (31 cases, and 1 with no value). Over amorphous materials of all sorts, they were 1% high and 2% for 50 bond lengths, and 1% high and 13% for 53 coordination numbers. No formation energy or thermal conductivity was compared.", "properties": {"density": {"bar": "met", "least_change_taken_as_resolved": "12%"}, "Young's modulus": {"bar": "missed, with an error in a change of 21% (23% among films), against a bar of 11% and 64% for predicting no change", "least_change_taken_as_resolved": "26%"}, "refractive index": {"bar": "missed, with an error in a change of 4.1% among films, against a bar of 3.5% and 19% for predicting no change", "least_change_taken_as_resolved": "7%"}, "dielectric constant κ": {"bar": "missed, with an error in a change of 37% (45% among films), against a bar of 15% and 90% for predicting no change", "least_change_taken_as_resolved": "45%"}, "Tauc gap": {"bar": "missed, with an error in a change of 23%, against a bar of 9% and 39% for predicting no change", "least_change_taken_as_resolved": "26%"}, "mean bond length": {"bar": "missed, with an error in a change of 2.7% among films, against a bar of 2% and 22% for predicting no change", "least_change_taken_as_resolved": "4%"}, "mean coordination number": {"bar": "missed, with an error in a change of 13% (15% among films), against a bar of 10% and 69% for predicting no change", "least_change_taken_as_resolved": "17%"}}}, "atoms_in_the_cell": {"Mg": 5, "N": 44, "O": 13, "Si": 37}, "density_g_per_cm3": 2.877, "youngs_modulus_gpa": 193.442, "mean_coordination": 4.095, "mean_bond_length_angstrom": 1.799, "formation_energy_ev_per_atom": -1.447, "static_dielectric_constant": 8.305, "refractive_index": 1.916, "tauc_gap_ev": 4.614, "bulk_modulus_gpa": 128.62, "shear_modulus_gpa": 77.418, "electronic_dielectric_constant": 3.574, "hse06_gap_between_levels_at_gamma_ev": 3.805, "failures": [], "structure_from_the_learned_potential": {"cubic_cell_side_angstrom": 10.476, "positions_angstrom": {"Mg": [[7.313, 6.196, 0.531], [8.53, 9.739, 8.988], [7.442, 6.307, 7.328], [1.507, 10.268, 2.658], [6.867, 4.241, 3.732]], "N": [[2.245, 6.057, 6.478], [3.228, 1.121, 1.738], [0.987, 3.809, 5.468], [9.026, 2.298, 5.907], [3.611, 3.655, 6.636], [5.086, 2.31, 10.387], [6.333, 3.121, 5.355], [0.441, 1.367, 3.932], [2.898, 8.769, 2.689], [8.561, 8.458, 4.8], [1.496, 3.083, 2.052], [10.079, 9.383, 2.199], [0.309, 3.432, 8.003], [9.317, 1.736, 1.714], [10.247, 0.974, 9.228], [9.798, 6.268, 1.785], [6.443, 10.453, 9.197], [8.206, 5.633, 4.091], [10.129, 3.563, 0.055], [8.354, 0.501, 3.978], [6.947, 4.298, 1.407], [1.004, 7.151, 8.769], [1.77, 1.437, 6.925], [4.931, 5.115, 4.414], [2.218, 9.146, 7.332], [7.602, 7.69, 2.3], [3.701, 10.433, 9.653], [8.888, 7.972, 7.674], [5.263, 8.811, 1.02], [4.122, 3.795, 2.12], [9.086, 8.204, 10.338], [4.705, 8.405, 8.654], [5.097, 5.983, 7.012], [7.136, 10.15, 6.354], [3.989, 7.824, 5.212], [3.541, 5.813, 8.925], [1.5, 5.216, 0.238], [3.378, 2.552, 4.433], [9.328, 5.713, 9.544], [7.853, 2.257, 10.247], [2.2, 2.371, 9.793], [6.614, 2.027, 7.789], [10.24, 10.199, 6.092], [8.492, 4.308, 7.289]], "O": [[2.845, 7.619, 0.289], [6.179, 9.452, 3.669], [7.558, 10.228, 1.508], [2.276, 10.038, 4.839], [6.424, 6.409, 9.257], [9.641, 3.845, 3.075], [6.45, 2.122, 2.251], [0.449, 7.759, 6.061], [2.48, 5.341, 3.672], [4.397, 6.513, 2.108], [4.523, 0.166, 7.1], [6.544, 7.14, 5.226], [0.274, 6.067, 4.333]], "Si": [[2.338, 2.729, 5.849], [10.272, 5.326, 0.47], [1.554, 5.384, 5.016], [1.473, 10.314, 6.283], [3.507, 1.394, 0.081], [3.061, 2.492, 2.688], [9.494, 4.212, 8.766], [6.443, 1.741, 9.46], [4.995, 6.743, 8.583], [3.233, 8.836, 4.278], [5.161, 9.499, 9.925], [6.566, 9.08, 2.112], [1.477, 3.503, 0.382], [3.643, 9.661, 8.084], [3.949, 5.254, 3.025], [5.501, 3.231, 1.326], [4.704, 3.514, 5.258], [5.039, 6.591, 5.408], [7.473, 2.87, 6.557], [3.79, 7.954, 1.564], [7.725, 7.201, 4.061], [6.13, 0.383, 7.392], [0.093, 2.533, 2.816], [1.055, 1.915, 8.498], [3.52, 5.216, 7.298], [9.513, 1.891, 10.395], [2.231, 6.46, 9.809], [9.647, 5.462, 3.334], [1.578, 7.516, 7.176], [9.645, 0.96, 5.003], [10.045, 3.521, 6.448], [7.394, 9.807, 4.785], [7.752, 2.728, 1.44], [8.917, 0.108, 2.416], [9.742, 7.358, 9.031], [9.288, 8.021, 1.532], [9.528, 8.597, 6.181]]}}, "structure_relaxed_by_dft": {"cubic_cell_side_angstrom": 10.463, "positions_angstrom": {"Mg": [[7.3, 6.178, 0.549], [8.528, 9.729, 8.95], [7.43, 6.29, 7.319], [1.506, 10.258, 2.652], [6.848, 4.253, 3.713]], "N": [[2.245, 6.037, 6.476], [3.24, 1.119, 1.728], [0.993, 3.797, 5.463], [9.017, 2.29, 5.903], [3.616, 3.637, 6.633], [5.082, 2.318, 10.37], [6.337, 3.113, 5.326], [0.446, 1.364, 3.936], [2.899, 8.765, 2.683], [8.546, 8.452, 4.788], [1.495, 3.065, 2.049], [10.075, 9.374, 2.191], [0.302, 3.418, 8.002], [9.307, 1.732, 1.715], [10.247, 0.959, 9.231], [9.777, 6.265, 1.787], [6.448, 10.458, 9.181], [8.184, 5.633, 4.094], [10.135, 3.555, 0.057], [8.345, 0.5, 3.968], [6.933, 4.287, 1.433], [0.998, 7.126, 8.76], [1.762, 1.43, 6.919], [4.919, 5.108, 4.415], [2.207, 9.133, 7.335], [7.589, 7.685, 2.291], [3.708, 10.423, 9.632], [8.864, 7.946, 7.658], [5.259, 8.803, 1.012], [4.107, 3.799, 2.119], [9.073, 8.198, 10.319], [4.714, 8.394, 8.634], [5.099, 5.968, 7.003], [7.135, 10.139, 6.348], [3.956, 7.806, 5.223], [3.536, 5.807, 8.916], [1.501, 5.217, 0.251], [3.377, 2.545, 4.426], [9.307, 5.698, 9.541], [7.853, 2.283, 10.228], [2.206, 2.372, 9.779], [6.602, 2.046, 7.769], [10.223, 10.179, 6.089], [8.482, 4.306, 7.276]], "O": [[2.845, 7.617, 0.284], [6.166, 9.454, 3.656], [7.557, 10.217, 1.493], [2.269, 10.028, 4.84], [6.419, 6.386, 9.258], [9.616, 3.839, 3.064], [6.432, 2.098, 2.254], [0.445, 7.74, 6.062], [2.464, 5.35, 3.658], [4.401, 6.515, 2.113], [4.52, 0.17, 7.077], [6.515, 7.153, 5.2], [0.258, 6.052, 4.341]], "Si": [[2.341, 2.713, 5.842], [10.257, 5.315, 0.477], [1.548, 5.375, 5.011], [1.464, 10.296, 6.285], [3.511, 1.397, 0.07], [3.055, 2.481, 2.686], [9.474, 4.202, 8.76], [6.441, 1.761, 9.442], [4.993, 6.73, 8.576], [3.215, 8.819, 4.274], [5.166, 9.492, 9.904], [6.557, 9.075, 2.102], [1.488, 3.502, 0.385], [3.642, 9.649, 8.066], [3.939, 5.253, 3.024], [5.484, 3.22, 1.336], [4.705, 3.499, 5.253], [5.024, 6.584, 5.4], [7.471, 2.879, 6.536], [3.792, 7.952, 1.556], [7.706, 7.2, 4.052], [6.124, 0.4, 7.374], [0.095, 2.53, 2.819], [1.057, 1.91, 8.492], [3.521, 5.196, 7.294], [9.507, 1.894, 10.385], [2.226, 6.452, 9.801], [9.623, 5.459, 3.331], [1.577, 7.497, 7.173], [9.632, 0.953, 5.0], [10.044, 3.507, 6.441], [7.379, 9.801, 4.774], [7.741, 2.719, 1.45], [8.912, 0.108, 2.409], [9.722, 7.341, 9.02], [9.281, 8.016, 1.525], [9.511, 8.58, 6.17]]}}, "run_times": ["melt and quench on the learned potential PET-MAD-S 1.6 (with VASP's single points, to correct its pressure), 6 runs (99 atoms): 6,623 to 7,190 s each on 4 vCPUs (AMD EPYC).", "r²SCAN+rVV10 relaxation in VASP, 6 runs (99 atoms): 266 to 1,643 s each on 16 vCPUs (AMD EPYC, Intel Xeon).", "r²SCAN response to a field in VASP, 4 runs (99 atoms): 494 to 796 s each on 16 vCPUs (AMD EPYC, Intel Xeon).", "r²SCAN+rVV10 force constants in VASP, 4 runs (99 atoms): 451 to 602 s each on 16 vCPUs (AMD EPYC, Intel Xeon).", "r²SCAN+rVV10 elastic constants in VASP, 6 runs (99 atoms): 634 to 1,501 s each on 16 vCPUs (AMD EPYC).", "HSE06 levels in VASP, 4 runs (99 atoms): 70 to 206 s each on 16 vCPUs (AMD EPYC, Intel Xeon).", "r²SCAN optical spectrum in VASP, 4 runs (99 atoms): 456 to 624 s each on 16 vCPUs (AMD EPYC)."]}